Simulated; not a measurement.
{"formula": "In(TeO3)F", "space_group": "P2_1/c", "property": "relaxed structure and formation energy", "method": {"name": "r²SCAN+rVV10", "program": "our DFT code", "known_error": "On layered crystals in our tests, it missed measured formation enthalpies by 0.08 eV per atom and volumes by 1.9% on average. Its competing phases and elements may have used any of our builds. Put on one zero, their energies agreed within 0.13 meV per atom in nine of ten, but about one magnetic run in fifty ended in another state."}, "notes": ["A learned potential took the relaxation's first steps, and DFT finished it. No distortion of lower symmetry was looked for, except any that an order of spins or orbitals brings, so the crystal may be unstable against one.", "The values with spin–orbit coupling rest on a further run, with no atom moved. All the others leave it out. In our tests on six compounds, our DFT code and VASP differed by 0.01 eV per atom on average in the coupling's effect on the formation energy.", "The hull is built from a list of measured and predicted phases of these elements, in the same method. Most of those were relaxed by a learned potential and then loosely by DFT, which in a few left the potential's cell as it was.", "A label such as O1 counts that element's sites, in the structure's order.", "The formation energy is relative to fcc In, trigonal Te, O₂ molecules and F₂ molecules.", "Our list of phases has no other structure of this formula, so none was compared.", "The gap in r²SCAN+rVV10 is typically 20 to 30% too narrow, by our tests."], "values": {"formation_energy_eV_per_atom": -1.769, "energy_above_hull_meV_per_atom": 0, "cohesive_energy_eV_per_atom": 4.2, "band_gap_eV": 3.98, "gap_is_direct": false, "least_direct_gap_eV": 4.07, "density_g_per_cm3": 5.99, "volume_Å3_per_atom": 14.29, "magnetic_order": "none", "formation_energy_with_spin_orbit_eV_per_atom": -1.758, "band_gap_with_spin_orbit_eV": 3.95, "least_direct_gap_with_spin_orbit_eV": 4.05, "dimensions_of_bonding": 2, "is_polar": false, "nearest_neighbours_Å": {"Te–O": 1.91, "In–O": 2.11, "In–F": 2.19}, "neighbours": {"In": "5 O at 2.11 to 2.26 Å and 1 F at 2.19 Å [InO₅F octahedron, angles 72 to 104°]", "Te": "3 O (1 at 1.91, 1 at 1.93 and 1 at 1.96 Å) and 1 F at 2.27 Å [TeO₃ trigonal pyramid]", "O1": "1 Te at 1.93 Å and 2 In at 2.14 and 2.17 Å", "O2": "1 Te at 1.96 Å and 2 In at 2.11 and 2.26 Å", "O3": "1 Te at 1.91 Å and 1 In at 2.13 Å (Te–O–In 105°)", "F": "1 In at 2.19 Å and 1 Te at 2.27 Å (In–F–Te 100°)"}, "shortest_distances_of_other_pairs_Å": {"In–In": 3.7}, "lowest_mixture_of_other_formulas": [{"formula": "In2(TeO3)3", "space_group": "Pnma", "share_of_atoms": 0.467, "formation_energy_eV_per_atom": -1.445, "structure_is_from": "the Materials Project"}, {"formula": "InTe2O5F", "space_group": "C222_1", "share_of_atoms": 0.3, "formation_energy_eV_per_atom": -1.554, "structure_is_from": "the Materials Project"}, {"formula": "In2OF4", "space_group": "C2/c", "share_of_atoms": 0.233, "formation_energy_eV_per_atom": -2.647, "structure_is_from": "our own calculations"}], "energy_above_that_mixture_meV_per_atom": -11}, "measured": ["Measured at an unlisted temperature: a = 8.053 Å, b = 5.387 Å, c = 7.939 Å and β = 91.06° (Acta Crystallographica C, 2008; COD 2016694). The relaxed volume is 0.4% smaller. In the measured cell, the relaxed fractional coordinates put every atom within 0.19 Å of its measured place.", "Measured: volume 14.35 Å³/atom (293 K, diffraction)."], "structure": {"cell": {"a": 8.135, "b": 5.359, "c": 7.87, "beta": 88.37}, "sites": [["In", "4e", 0.1379, 0.2276, 0.3238], ["Te", "4e", 0.2974, 0.706, 0.1359], ["O", "4e", 0.0988, 0.5994, 0.668], ["O", "4e", 0.161, 0.0766, 0.5695], ["O", "4e", 0.2707, 0.5656, 0.3576], ["F", "4e", 0.3777, 0.051, 0.2781]], "relaxed_in": "r²SCAN+rVV10", "before_relaxation": {"source": "a measured one from the Crystallography Open Database", "space_group": "P2_1/c", "cell": {"a": 8.053, "b": 5.387, "c": 7.939, "beta": 91.06}, "sites": [["In", "4e", 0.142, 0.2167, 0.3233], ["Te", "4e", 0.2952, 0.6951, 0.1509], ["O", "4e", 0.0963, 0.6146, 0.6772], ["O", "4e", 0.1608, 0.0886, 0.5723], ["O", "4e", 0.2772, 0.5482, 0.3629], ["F", "4e", 0.3791, 0.0355, 0.2987]]}}, "notes_on_the_results": {"notes": ["Through its 5 O and 1 F, In shares edges with 2 Te, and corners with 4 In (In–O–In 119 to 129°) and 2 Te. Through its 3 O and 1 F, Te shares edges with 2 In, and corners with 2 In.", "The strongest bonds, judged by their lengths, form layers, and the shortest contact between those is Te–F at 2.87 Å.", "No moments survive from a start with parallel spins.", "The band gap is indirect, from Γ to a point near k = (0.5, 0.19, 0). The least direct gap lies at a point near k = (0.5, 0.12, 0.01). Here k is in the reciprocal axes of the conventional cell."]}, "run_times": {"relaxation_and_ground_state": ["Our DFT code, r²SCAN+rVV10 single point (24 atoms, 24 k-points, spin-polarised): 7 s on 16 vCPUs (AMD EPYC).", "Our DFT code, r²SCAN+rVV10 single point (24 atoms, 16 k-points): 10 s on 4 vCPUs (AMD EPYC).", "Our DFT code, r²SCAN+rVV10 relaxation, 2 runs (24 atoms): 14 s (24 k-points, 10 steps) and 14 s (120 k-points, 2 steps) on 16 vCPUs (AMD EPYC).", "Our DFT code, r²SCAN+rVV10 single point with band energies, 2 runs (24 atoms, 24 k-points): 9 s (bands at 89 k-points) and 9 s (bands at 32 k-points) on 16 vCPUs (AMD EPYC).", "Our DFT code, r²SCAN+rVV10+SOC single point with band energies (24 atoms, 16 k-points, bands at 15 k-points): 18 s on 16 vCPUs (AMD EPYC).", "Together these used 20 vCPU-minutes."]}}